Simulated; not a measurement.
{"formula": "AgZn3GaS5", "space_group": "P1", "property": "point defect", "of": {"defect": "Zn on Ga's site", "site": ["Ga", "1a", 0.0052, 0.1915, 0.6002]}, "method": {"name": "r²SCAN supercell at one k-point, searched from several starting structures in PBEsol, corrected for its size, and set against HSE06's band edges", "program": "VASP 6.6.1, with our DFT code for the band edges and the permittivity, and pydefect 0.10.1 for the correction", "known_error": "This sort of defect wasn't checked systematically, but donors' levels deeper than 0.1 eV were 0.4 eV from measured ones on average, and anion vacancies' 0.6 eV; formation energies were 0.5 eV off for Schottky and Frenkel pairs, nearly all in halides, and a like calculation of neutral oxygen vacancies was 0.8 eV off."}, "notes": ["Charges from +1 to −1 were calculated, in a supercell of 80 atoms whose images lie 12.0 Å apart. There, at one mean-value k-point, away from Γ, VASP relaxed eleven defect structures with PBEsol, and then, with r²SCAN, the best at each charge that the defect held. A relaxation stops, often at its first step in the second functional, once it is predicted to gain under 4 meV more in the first or 8 meV in the second, and that gain is counted. One that runs out of steps may have up to 50 meV left. The size correction (after Kumagai and Oba) uses a static permittivity of 8.5 to 8.9 by axis. Of two sites it is on the one that is lowest at a charge of −1, by 0.14 eV in PBEsol. Its other charges were started only there, and on another site its levels may differ.", "The remaining notes are on the crystal's structure and ground state.", "r²SCAN puts Cu's and Ag's filled d levels too high, so such a compound's gap is typically 0.6 to 1.1 eV too narrow, and can close."], "caution": "Some of these results are doubtful; see the notes after them.", "structure": {"cell": {"a": 6.339, "b": 6.667, "c": 10.193, "alpha": 70.97, "beta": 90, "gamma": 89.96}, "sites": [["Ag", "1a", 0, 0, 0], ["Ag", "1a", 0.4981, 0.1329, 0.4015], ["Zn", "1a", 0.0056, 0.7866, 0.407], ["Zn", "1a", 0.0064, 0.4077, 0.1982], ["Zn", "1a", 0.497, 0.3434, 0.9973], ["Zn", "1a", 0.5087, 0.9243, 0.8072], ["Zn", "1a", 0.512, 0.5241, 0.6027], ["Zn", "1a", 1.0029, 0.596, 0.8029], ["Ga", "1a", 0.0052, 0.1915, 0.6002], ["Ga", "1a", 0.5057, 0.7268, 0.2027], ["S", "1a", 0.1007, 0.1283, 0.4016], ["S", "1a", 0.1356, 0.5154, 0.6051], ["S", "1a", 0.1349, 0.3567, 1.0011], ["S", "1a", 0.1393, 0.9303, 0.784], ["S", "1a", 0.1457, 0.7206, 0.2161], ["S", "1a", 0.6025, 0.9985, 0.0085], ["S", "1a", 0.6338, 0.6, 0.7976], ["S", "1a", 0.6369, 0.7737, 0.4], ["S", "1a", 0.6377, 0.4181, 0.1877], ["S", "1a", 0.6456, 0.1926, 0.6179]], "relaxed_in": "r²SCAN", "starting_structure": "a calculated one from the Materials Project"}, "values": {"host_band_gap_eV": 2.85, "stable_charges": [1, -1], "further_charges_may_be_stable": true, "transition_levels": [{"charges": "+1/-1", "above_valence_band_eV": 0.22, "below_conduction_band_eV": 2.63}], "formation_energy_with_fermi_level_at_valence_band_top_eV": {"+1": 0.91, "-1": 1.35}, "formation_energy_with_fermi_level_in_mid_gap_eV": -0.08, "growth_for_these_energies": {"favours_the_defect": "most", "chemical_potentials_from_elements_at_0_K_eV": {"Zn": -1.93, "Ga": -2.29}, "in_equilibrium_with": ["the phases into which the crystal would decompose, in its place", "solid ZnS from the Materials Project", "solid AgGaS₂ from the Materials Project", "solid AgS₂ (structure by analogy)", "solid Ag₂S from the Materials Project"]}, "opposite_growth": {"chemical_potentials_from_elements_at_0_K_eV": {"Zn": -1.17, "Ga": -0.94}, "in_equilibrium_with": ["the phases into which the crystal would decompose, in its place", "elemental Ag", "solid ZnS from the Materials Project", "solid AgGaS₂ from the Materials Project", "solid ZnGa₂S₄ from the Materials Project"], "adds_to_formation_energy_eV": 0.59}}, "ground_state": {"method": "r²SCAN", "program": "our DFT code", "energy_above_hull_meV_per_atom": 13, "magnetic_order": "none"}, "notes_on_the_results": {"notes": ["Aligned by the mean electrostatic potential, HSE06's valence-band top lies 0.48 eV below r²SCAN's, and its conduction-band bottom 0.21 eV above r²SCAN's, whose gap is 2.16 eV with the supercell's settings. Unless it is said below, a deep level stays put while those edges move, so its depth changes by that edge's shift.", "The level (+1/−1) is where those two charges cross, but the charge 0 may be stable between them, since the search for a trapped hole found only one that has at most a quarter of its orbital on any one atom, and whose depth this method can't give. The charge of +1 may not be stable at all, since the state at a charge of 0 may lie lower.", "At a charge of −1, it has 4 S at 2.31 to 2.37 Å, where Ga had 4 S at 2.27 to 2.33 Å. At a charge of +1, it has 4 S at 2.21 to 2.43 Å, where Ga had 4 S at 2.27 to 2.33 Å, and lies 0.5 Å off the site, and one S atom has moved 1.0 Å off its site, and two S have formed a bond of 2.14 Å.", "These energies put the crystal 13 meV per atom above its competing phases of other formulas, which is within the functional's error, so it is taken as level with them, which narrows the chemical potentials' range or fixes them.", "These further numbers aren't settled. A state at a charge of 0 isn't counted, since a carrier might trap itself more deeply. If it is counted, then by r²SCAN's own states, at +1, 0 and −1, the metastable (0/−1) lies 0.12 eV above the valence-band top. A carrier in a wide orbital is counted from its band edge there, and moves with it from r²SCAN to HSE06. The energy of a hole in a wide orbital depends on the cell. At its one k-point, the perfect crystal's highest filled level lies 0.15 eV below the valence-band top. At a charge of 0 the search for a trapped hole found one that is bound by 0.21 eV, but only 22% of it lies on its leading atom. The distortion that traps the hole costs 0.61 eV, so that its light would peak at 2.03 eV.", "With the Fermi level less than 1.50 eV below the conduction-band bottom its energy is below zero, so it would form until it had pushed the Fermi level back.", "The level (+1/−1) lies inside r²SCAN's own valence band, and would leave the gap if it moved with that edge to HSE06's. This Zn has no valence electron left to give once the defect's charge is −1, so at +1 the further holes are on the host's atoms. Only the nearest neighbours are listed, so longer bonds may be left out. HSE06 often makes so wide a gap too narrow, by a few tenths of an eV or, in the widest, by over 2 eV, so levels may lie further from one edge or both than is given, and one just inside the true gap may be missed. The edges' error also passes into the formation energies of charged states, and of those with a shallow or localised carrier."]}, "run_times": {"this_property": ["Our DFT code, r²SCAN single point (20 atoms, 24 k-points): 15 s on 4 vCPUs (AMD EPYC 9R45).", "Our DFT code, HSE06 single point (20 atoms, 24 k-points): 3.4 min on 16 vCPUs (AMD EPYC).", "Our DFT code, r²SCAN single point with band energies (20 atoms, 75 k-points, bands at 4 k-points): 51 s on 4 vCPUs (AMD EPYC 9R45).", "Our DFT code, r²SCAN DFPT Γ-point phonons, permittivity and Born charges with their ground state (20 atoms, 36 k-points, further k-points of its own for the field's response): 3.8 min on 16 vCPUs (AMD EPYC).", "pydefect, finite-size charge corrections, 13 runs: 2 to 4 s each on 4 vCPUs, summing to 30 s.", "Its runs, timed or not, include those on the perfect crystal, and any on an element, but not those behind its hull of competing phases."]}}